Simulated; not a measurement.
{"series": "Guests put into the same voids of amorphous Ni₅₀Ta₅₀, in which only the guest changes", "guest": "Na", "host": "amorphous Ni₅₀Ta₅₀", "what": "One extra Na atom, put in turn into each cell's roomiest void and the roomiest that lies 4.5 Å or more from that, and the lowest way that was found out of the place in which it comes to rest. That can be the site of a host atom, which it has pushed away. These are single hops, often uphill or with neighbours moving too, and not a path across the film.", "method": "Plane-wave PAW DFT in our DFT code, in neutral cells at the host's own lattice, with a Gaussian smearing of 0.1 eV and no vibrational terms. r²SCAN relaxed the atoms to about 0.025 eV/Å, and ran climbing-image elastic bands to 0.06, at the one k-point (¼, ¼, ¼) and without the program's default test that a top has only one unstable direction. Its energies are single points with a search for lower electronic states, on a shifted 2×2×2 mesh, with a smooth cutoff centred on 510 eV, and are extrapolated to no smearing. PBEsol and RPBE have the same structures, scaled to the host's volume in that functional, with no relaxation or search of their own, so a very low barrier can come out negative. They start from r²SCAN's state, or for a foreign guest from V to Ni afresh, with a moment on it.", "search": "The learned potential PET-MAD-S 1.6 let the guest fall, up to six times, to any lower state that it found within 2 Å or behind a barrier under 0.3 eV. It then pulled it in up to 16 directions until it rested in a well 2 Å or more away, and relaxed up to six of those paths. r²SCAN ran up to four of the lowest. From r²SCAN's start, another learned potential then made bands to up to 32 points around the guest, and r²SCAN ran up to three of the lowest. Where r²SCAN met a lower start, both searches proposed again from there, for up to six rounds in all. r²SCAN's lowest band from the last start that moves the guest 1.8 Å or more is given, with any that ends in a well preferred. In 1 of the voids a like guest's result pointed to a much lower path or site, so its path, or its whole structure with this guest in its place, was tried too, with more rounds from any lower start. ", "definitions": "The solution energy is the cell's with the guest, less the host's and that of an atom of the guest's element. Where the host relaxed to a lower state once the guest was taken out, that state is the reference (host_settled_by_eV). The barrier is the path's top over its start, and the top over the element is the sum of those two. Any settling of the glass along the path counts in its top and end. An element's reference is its crystal, relaxed in each functional: body-centred cubic Na. A rate is (kT/h) exp(−barrier/kT), with that prefactor assumed, for a guest that is already at the start. It ignores the hop back, and so is no rate of diffusion. Neighbours lie within 0.45 Å of the sum of the two covalent radii. Charges and volumes are Bader's, and are null where the program warned of unstable basins at or beside the guest, and for Be, whose charges proved erratic. Moments are Hirshfeld's, and in a host that is otherwise no magnet a small one on the cell alone may be an artefact. atoms_near lists those within 3.6 Å of the guest, by their x, y and z from it in Å. band is at the one k-point, and gives each image's distance of the guest from its start in Å, and its energy in eV. Of the other bands, an unfinished one was usually stopped as too high, so its top is no saddle, and one to no well ends under 0.05 eV below its top. band's_warnings are the program's own codes. estimated_change_at_a_relaxed_volume_eV comes from the pressures and the bulk modulus, and isn't included in any value.", "lab_check": "This missed its check. In 16 scored cases in glasses of metals alone, the main method's mean barrier was on average 48% from the measured activation energy of diffusion (Hahn et al., 1987; Dörner and Mehrer, 1991; Sharma et al., 1994; Faupel et al., 2003; Rigoni et al., 2024), and too low in all, where our mark was 20%. So these single hops' barriers and rates shouldn't be taken for those of long-range diffusion. Changes between guests in one glass were off by a mean of 0.18 eV, or 65% of their measured size, and 8 of the 8 over 0.3 eV had the right sign. Ag's mean barrier in CuZr was 32% over a doubtful measurement that we had set aside beforehand. No solution energy was checked.", "known_errors": "Sites differ, so in nitrides and carbides a case's mean solution energy has a standard error of about 0.24 eV (34% of its typical size), and its mean barrier one of 0.23 eV (18%). In other hosts those are 0.16 eV (26%) and 0.18 eV (16%). A missed path leaves a barrier too high, and a missed site leaves a solution energy too high and usually its barrier too low. A settling of the glass that no run exposed counts as binding, and leaves a solution energy too low. The later rounds of the search lowered the first round's top by over 0.1 eV in 161 of 791 voids. In 5% of hops the motion across the top is chiefly the host's, so the barrier of the guest's own step may differ. In 15 cases, a search twice as hard from another seed moved 90 solution energies by a mean of 0.24 eV (31% of their mean size): 22 down and 14 up by over 0.1 eV, and at worst by 2.0. It moved 88 barriers by a mean of 0.29 eV (22% of their mean size): 22 down and 24 up by over 0.1 eV, and at worst by 2.5. It moved those 15 cases' mean barriers by a mean of 0.16 eV (12% of their mean size). Going from the one k-point to the mesh moved 1309 barriers of voids and vacancies by a mean of 0.05 eV (5% of their mean size), and a 3×3×3 mesh then moved 16 voids' barriers by a mean of 0.02 eV (1% of their mean size). VASP's r²SCAN, on the same structures, differed from 23 barriers by a mean of 0.005 eV (0.5% of their mean size). The test of a top's order left 13 voids' barriers unchanged, 12 of them in metallic glasses. Three more, in trial cells of nitrides, gave no comparison, as the repeat found a lower start. No larger cell was tried.", "the_host": {"cells": "3 periodic cells with no surface, chosen from four or five for a low energy and no strong Bragg peak, though so small a cell can be partly ordered or demixed. Learned potentials quenched them from the melt (NEP89, under 1 GPa, at about 2 and 8 K/ps). The learned PET-MAD-S 1.6 annealed each briefly and kept whichever of 450 or more local disturbances, swaps of unlike atoms among them, lowered it, and r²SCAN relaxed it to about zero stress. Such a glass can still settle further, and a deposited film can be more porous, less pure or crystalline.", "atoms_in_a_cell": {"Ni": 50, "Ta": 50}, "in_r²SCAN_without_spin": {"density_g_cm3": 13.91, "one_cell's_rough_bulk_modulus_GPa": 230, "states_at_the_Fermi_level_per_eV_and_atom": 0.83, "mean_Bader_charges_e": {"Ni": -0.81, "Ta": 0.81}}}, "over_the_voids": {"solution_energy_eV": {"count": 6, "mean": {"r²SCAN": 3.26, "PBEsol": 3.34, "RPBE": 3.24}, "r²SCAN's_range": [2.74, 3.8], "r²SCAN's_standard_error": 0.17, "methods'_agreement_beyond_0.05_eV": {"on_each_member's_sign": {"agree": 6, "disagree": 0}, "on_each_pair's_order": {"agree": 13, "disagree": 0, "too_close_to_tell": 2}}}, "barrier_eV": {"count": 6, "mean": {"r²SCAN": 1.65, "PBEsol": 1.65, "RPBE": 1.47}, "r²SCAN's_range": [2.97], "r²SCAN's_standard_error": 0.36, "methods'_agreement_beyond_0.05_eV": {"on_each_member's_sign": {"agree": 6, "disagree": 0}, "on_each_pair's_order": {"agree": 14, "disagree": 1}}}, "top_over_the_element_eV": {"count": 6, "mean": {"r²SCAN": 4.91, "PBEsol": 4.99, "RPBE": 4.72}, "r²SCAN's_range": [5.71], "r²SCAN's_standard_error": 0.22, "methods'_agreement_beyond_0.05_eV": {"on_each_member's_sign": {"agree": 6, "disagree": 0}, "on_each_pair's_order": {"agree": 14, "disagree": 0, "too_close_to_tell": 1}}}}, "voids": [{"cell": 1, "took_the_site_of_a_host_atom": "Ni", "solution_energy_eV": {"r²SCAN": 3.22, "PBEsol": 3.37, "RPBE": 3.21}, "barrier_eV": {"r²SCAN": 2.1, "RPBE": 1.92}, "top_over_the_element_eV": {"r²SCAN": 5.32, "PBEsol": 5.38, "RPBE": 5.13}, "end_over_start_eV": {"r²SCAN": 0.3, "PBEsol": 0.24, "RPBE": 0.36}, "log10_of_the_hop's_rate_per_s": {"100 °C": {"r²SCAN": -15.5, "PBEsol": -14.2, "RPBE": -13.0, "spread": 2.5}, "400 °C": {"r²SCAN": -2.6, "PBEsol": -1.9, "RPBE": -1.2, "spread": 1.4}}, "in_r²SCAN": {"start's_distance_from_the_void_Å": 1.8, "at_the_start": {"neighbours": {"Ni": {"count": 6, "shortest_Å": 2.45, "mean_Å": 2.72}, "Ta": {"count": 8, "shortest_Å": 2.79, "mean_Å": 3.12}}, "volume_Å³": 6.8, "moment_μB": 0.0, "atoms_near": "Ni 0.43 2.03 -1.30; Ni 2.38 0.73 -0.28; Ni -1.14 -2.00 -1.26; Ta 1.07 2.12 1.46; Ta -2.24 0.29 -1.63; Ta 0.54 -2.08 1.83; Ni 0.15 0.24 -2.84; Ni 1.99 0.00 2.10; Ta -2.18 -1.75 0.82; Ni -2.65 0.91 1.07; Ta 1.17 -2.48 -1.43; Ta -0.96 -0.15 2.94"}, "host_atoms_displaced_over_1_Å_at_the_start": {"Ni": 1}, "rise_in_the_cell's_pressure_on_insertion_GPa": 3.24, "estimated_change_at_a_relaxed_volume_eV": {"solution_energy": -0.21, "barrier": -0.06}, "at_the_top": {"neighbours": {"Ni": {"count": 6, "shortest_Å": 2.32, "mean_Å": 2.53}, "Ta": {"count": 8, "shortest_Å": 2.79, "mean_Å": 3.23}}, "volume_Å³": 6.5, "moment_μB": 0.0}, "moving_most_across_the_top": "Ni, 2.3 Å from the guest", "at_the_end": {"neighbours": {"Ni": {"count": 4, "shortest_Å": 2.26, "mean_Å": 2.86}, "Ta": {"count": 10, "shortest_Å": 2.59, "mean_Å": 3.07}}, "charge_e": 0.69, "volume_Å³": 6.6, "moment_μB": 0.0}, "jump_Å": 3.54, "neighbours_left_behind": 9, "other_atoms_that_moved_over_1_Å": ["Ni 2.4"], "band": [[0.0, 0.0], [0.7, 0.62], [1.1, 1.12], [1.5, 2.13], [1.7, 1.48], [1.4, 0.83], [1.0, 0.36], [1.3, 0.6], [1.8, 1.54], [2.7, 1.41], [3.5, 0.37]], "band's_warnings": ["neb_end_point"], "other_bands'_tops_eV": ["2.23", "2.59", "2.88 (unfinished)", "3.11 (unfinished)", "3.55 (unfinished)"], "moved_with_spin": false, "rise_in_the_cell's_pressure_from_start_to_top_GPa": 0.43}}, {"cell": 1, "took_the_site_of_a_host_atom": "Ni", "barrier_eV": {"PBEsol": 0.58, "RPBE": 0.55}, "end_over_start_eV": {"r²SCAN": 0.51, "PBEsol": 0.44, "RPBE": 0.39}, "log10_of_the_hop's_rate_per_s": {"100 °C": {"r²SCAN": 4.6, "PBEsol": 5.0, "RPBE": 5.5, "spread": 0.9}, "400 °C": {"r²SCAN": 8.6, "PBEsol": 8.8, "RPBE": 9.0, "spread": 0.4}}, "in_r²SCAN": {"start's_distance_from_the_void_Å": 1.1, "at_the_start": {"neighbours": {"Ni": {"count": 6, "shortest_Å": 2.38, "mean_Å": 2.75}, "Ta": {"count": 7, "shortest_Å": 2.58, "mean_Å": 2.94}}, "charge_e": 0.69, "volume_Å³": 6.5, "moment_μB": 0.0, "atoms_near": "Ni 0.20 -0.39 -2.33; Ni -2.22 -0.02 0.84; Ta 1.01 -1.70 1.65; Ta -0.65 1.99 -1.67; Ni 0.33 -2.51 -0.98; Ta 1.60 2.21 0.61; Ni -2.27 -0.24 -1.85; Ni -1.39 2.41 0.97; Ta -0.51 0.91 2.76; Ta 2.52 -1.23 -1.12; Ta -2.19 -2.19 -0.08; Ni 2.60 0.08 1.79; Ta 2.41 1.34 -2.14"}, "host_atoms_displaced_over_1_Å_at_the_start": {"Ni": 2}, "rise_in_the_cell's_pressure_on_insertion_GPa": 2.62, "estimated_change_at_a_relaxed_volume_eV": {"solution_energy": -0.13, "barrier": 0.0}, "at_the_top": {"neighbours": {"Ni": {"count": 5, "shortest_Å": 2.36, "mean_Å": 2.69}, "Ta": {"count": 7, "shortest_Å": 2.55, "mean_Å": 2.88}}, "charge_e": 0.67, "volume_Å³": 6.2, "moment_μB": 0.0}, "moving_most_across_the_top": "the guest", "at_the_end": {"neighbours": {"Ni": {"count": 6, "shortest_Å": 2.56, "mean_Å": 2.9}, "Ta": {"count": 8, "shortest_Å": 2.53, "mean_Å": 2.99}}, "charge_e": 0.7, "volume_Å³": 6.7, "moment_μB": 0.0}, "jump_Å": 2.02, "neighbours_left_behind": 4, "other_atoms_that_moved_over_1_Å": ["Ni 1.4", "Ni 1.2", "Ta 1.2", "Ta 1.2", "Ta 1.0"], "band": [[0.0, 0.0], [0.1, 0.21], [0.3, 0.54], [0.8], [1.5, 0.53], [1.7, 0.65], [2.0, 0.51]], "other_bands'_tops_eV": ["1.32 (unfinished)", "1.46 (unfinished)", "1.65 (unfinished)", "1.65 (unfinished)"], "moved_with_spin": false, "rise_in_the_cell's_pressure_from_start_to_top_GPa": -0.03}}, {"cell": 2, "took_the_site_of_a_host_atom": "Ta", "solution_energy_eV": {"r²SCAN": 2.96, "PBEsol": 2.97, "RPBE": 2.94}, "end_over_start_eV": {"PBEsol": 1.06, "RPBE": 0.79}, "log10_of_the_hop's_rate_per_s": {"100 °C": {"r²SCAN": -14.2, "PBEsol": -17.5, "RPBE": -13.5, "spread": 4.0}, "400 °C": {"r²SCAN": -1.9, "PBEsol": -3.7, "RPBE": -1.5, "spread": 2.2}}, "in_r²SCAN": {"start's_distance_from_the_void_Å": 1.7, "at_the_start": {"neighbours": {"Ni": {"count": 5, "shortest_Å": 2.58, "mean_Å": 2.88}, "Ta": {"count": 8, "shortest_Å": 2.78, "mean_Å": 2.99}}, "volume_Å³": 7.1, "moment_μB": 0.0, "atoms_near": "Ni -0.31 2.46 -0.71; Ta 2.08 0.97 -1.56; Ta -1.52 -1.83 1.52; Ni 2.44 -1.27 -0.69; Ta 2.49 0.21 1.40; Ta -2.87 0.53 0.10; Ni 1.22 -2.13 1.62; Ni 1.50 2.44 0.75; Ta -1.58 -1.58 -2.07; Ta -1.31 0.81 2.68; Ni 1.05 -1.30 -2.62; Ta 0.56 -2.98 -0.74; Ta -1.98 1.28 -2.28"}, "host_atoms_displaced_over_1_Å_at_the_start": {"Ni": 1, "Ta": 2}, "rise_in_the_cell's_pressure_on_insertion_GPa": 2.99, "estimated_change_at_a_relaxed_volume_eV": {"solution_energy": -0.17, "barrier": -0.18}, "at_the_top": {"neighbours": {"Ni": {"count": 7, "shortest_Å": 2.46, "mean_Å": 2.61}, "Ta": {"count": 8, "shortest_Å": 2.8, "mean_Å": 3.32}}, "charge_e": 0.73, "volume_Å³": 6.8, "moment_μB": 0.0, "atoms_near": "Ni -1.52 1.47 1.27; Ni 0.65 -2.00 1.32; Ni 0.32 -2.31 -1.03; Ni -0.99 -0.63 -2.26; Ni 0.99 2.45 0.15; Ni 0.13 1.58 -2.22; Ta 2.45 0.06 1.35; Ta -2.76 0.22 -0.68; Ni 0.41 1.53 2.42; Ta 2.46 1.24 -1.43; Ta -2.16 -2.57 -0.34; Ta -1.57 2.91 -0.83"}, "moving_most_across_the_top": "Ni, 2.5 Å from the guest", "at_the_end": {"neighbours": {"Ni": {"count": 7, "shortest_Å": 2.47, "mean_Å": 2.64}, "Ta": {"count": 6, "shortest_Å": 2.65, "mean_Å": 3.16}}, "volume_Å³": 6.7, "moment_μB": 0.0}, "jump_Å": 2.34, "neighbours_left_behind": 6, "other_atoms_that_moved_over_1_Å": ["Ni 2.7", "Ta 1.5", "Ta 1.3", "Ni 1.1", "Ni 1.1"], "band": [[0.0, 0.0], [0.2, 0.29], [0.4, 0.71], [0.5, 0.77], [0.8, 1.15], [1.3, 1.54], [1.9, 1.76], [2.2, 2.02], [2.3, 1.48], [2.3, 0.99], [2.3, 0.98]], "band's_warnings": ["neb_end_point"], "other_bands'_tops_eV": ["2.04", "2.84", "3.33 (unfinished)"], "moved_with_spin": false, "rise_in_the_cell's_pressure_from_start_to_top_GPa": 1.28}}, {"cell": 2, "took_the_site_of_a_host_atom": "Ni", "solution_energy_eV": {"r²SCAN": 3.14, "PBEsol": 3.22, "RPBE": 3.19}, "barrier_eV": {"r²SCAN": 1.29, "PBEsol": 1.25, "RPBE": 1.03}, "top_over_the_element_eV": {"r²SCAN": 4.43, "PBEsol": 4.47, "RPBE": 4.22}, "end_over_start_eV": {"r²SCAN": 0.32, "PBEsol": 0.33, "RPBE": 0.3}, "log10_of_the_hop's_rate_per_s": {"100 °C": {"r²SCAN": -4.6, "PBEsol": -4.0, "RPBE": -1.0, "spread": 3.6}, "400 °C": {"r²SCAN": 3.5, "PBEsol": 3.8, "RPBE": 5.4, "spread": 1.9}}, "in_r²SCAN": {"start's_distance_from_the_void_Å": 1.8, "at_the_start": {"neighbours": {"Ni": {"count": 4, "shortest_Å": 2.39, "mean_Å": 2.58}, "Ta": {"count": 9, "shortest_Å": 2.83, "mean_Å": 3.1}}, "charge_e": 0.7, "volume_Å³": 6.8, "moment_μB": 0.0, "atoms_near": "Ni -1.47 1.33 -1.33; Ni 1.31 -0.46 2.07; Ni -0.43 2.58 0.19; Ni 1.39 1.83 1.62; Ta 0.77 -2.57 -0.92; Ta -0.99 0.73 2.57; Ta 2.85 -0.46 0.06; Ta 0.86 1.09 -2.55; Ta -1.53 -1.15 -2.27; Ta -0.59 -2.17 2.05; Ta -2.78 -0.85 0.95"}, "host_atoms_displaced_over_1_Å_at_the_start": {"Ni": 1, "Ta": 1}, "rise_in_the_cell's_pressure_on_insertion_GPa": 2.94, "estimated_change_at_a_relaxed_volume_eV": {"solution_energy": -0.17, "barrier": -0.08}, "at_the_top": {"neighbours": {"Ni": {"count": 5, "shortest_Å": 2.35, "mean_Å": 2.63}, "Ta": {"count": 8, "shortest_Å": 2.58, "mean_Å": 3.19}}, "charge_e": 0.69, "volume_Å³": 6.7, "moment_μB": 0.0, "atoms_near": "Ni -1.86 -1.40 0.30; Ni 0.13 1.46 1.99; Ni 0.41 -1.03 2.26; Ni -1.48 2.05 0.12; Ta 0.16 0.58 -2.51; Ta 2.32 -1.31 0.53; Ta 1.18 2.59 -0.27; Ta 0.06 -2.99 -0.52; Ni 3.09 0.99 0.56; Ta -2.13 -1.63 -2.08; Ta -1.83 0.07 2.91"}, "moving_most_across_the_top": "the guest", "at_the_end": {"neighbours": {"Ni": {"count": 5, "shortest_Å": 2.29, "mean_Å": 2.43}, "Ta": {"count": 8, "shortest_Å": 2.7, "mean_Å": 3.2}}, "charge_e": 0.69, "volume_Å³": 6.2, "moment_μB": 0.0}, "jump_Å": 2.15, "neighbours_left_behind": 5, "other_atoms_that_moved_over_1_Å": ["Ni 2.7"], "band": [[0.0, 0.0], [0.2, 0.05], [1.1, 1.07], [1.4, 1.0], [1.5, 0.56], [1.5, 1.0], [1.0, 1.23], [0.7, 0.99], [1.3, 0.75], [1.8, 0.48], [2.1, 0.35]], "other_bands'_tops_eV": ["1.47", "1.88", "1.81 (unfinished)", "2.12 (unfinished)", "2.31 (unfinished)"], "moved_with_spin": false, "rise_in_the_cell's_pressure_from_start_to_top_GPa": 0.61}}, {"cell": 3, "took_the_site_of_a_host_atom": "Ni", "solution_energy_eV": {"r²SCAN": 2.74, "PBEsol": 2.83, "RPBE": 2.73}, "barrier_eV": {"r²SCAN": 2.97, "PBEsol": 2.94, "RPBE": 2.66}, "top_over_the_element_eV": {"r²SCAN": 5.71, "PBEsol": 5.77, "RPBE": 5.39}, "end_over_start_eV": {"r²SCAN": 1.28, "PBEsol": 1.23, "RPBE": 1.13}, "log10_of_the_hop's_rate_per_s": {"100 °C": {"r²SCAN": -27.3, "PBEsol": -26.8, "RPBE": -23.0, "spread": 4.3}, "400 °C": {"r²SCAN": -9.1, "PBEsol": -8.9, "RPBE": -6.8, "spread": 2.3}}, "in_r²SCAN": {"start's_distance_from_the_void_Å": 2.1, "at_the_start": {"neighbours": {"Ni": {"count": 5, "shortest_Å": 2.57, "mean_Å": 2.7}, "Ta": {"count": 9, "shortest_Å": 2.82, "mean_Å": 2.98}}, "charge_e": 0.71, "volume_Å³": 6.5, "moment_μB": 0.0, "atoms_near": "Ni 2.29 0.15 -1.16; Ni -1.21 0.67 2.20; Ni -1.47 1.80 -1.45; Ni 0.70 -1.28 -2.33; Ta -1.89 -0.75 -1.96; Ta 1.35 0.94 2.30; Ni -2.71 0.79 0.31; Ta -0.69 2.69 0.71; Ta 0.02 -2.83 -0.51; Ta 2.27 -1.55 1.02; Ta -2.38 -1.56 1.04; Ta 0.63 1.34 -2.65; Ta -0.09 -1.71 2.67; Ta 2.06 2.48 -0.07"}, "host_atoms_displaced_over_1_Å_at_the_start": {"Ni": 1}, "rise_in_the_cell's_pressure_on_insertion_GPa": 2.81, "estimated_change_at_a_relaxed_volume_eV": {"solution_energy": -0.16, "barrier": -0.16}, "at_the_top": {"neighbours": {"Ni": {"count": 3, "shortest_Å": 2.46, "mean_Å": 2.5}, "Ta": {"count": 9, "shortest_Å": 2.85, "mean_Å": 3.14}}, "charge_e": 0.71, "volume_Å³": 7.0, "moment_μB": 0.0, "atoms_near": "Ni -2.34 0.75 -0.10; Ni -0.22 -1.43 -1.99; Ni 2.24 0.56 1.16; Ta -1.01 1.64 -2.11; Ta 0.89 -1.75 2.09; Ta 1.00 2.65 0.46; Ta 0.19 1.00 2.77; Ta 1.84 -2.28 -0.53; Ta -1.12 -2.79 -0.02; Ni -2.27 0.74 2.41; Ni 0.80 0.25 -3.29; Ta -1.73 2.79 1.07; Ni 1.78 2.27 -2.00"}, "moving_most_across_the_top": "Ni, 2.5 Å from the guest", "at_the_end": {"neighbours": {"Ni": {"count": 6, "shortest_Å": 2.38, "mean_Å": 2.69}, "Ta": {"count": 8, "shortest_Å": 2.71, "mean_Å": 3.12}}, "charge_e": 0.71, "volume_Å³": 6.6, "moment_μB": 0.0}, "jump_Å": 2.19, "neighbours_left_behind": 5, "other_atoms_that_moved_over_1_Å": ["Ni 2.9", "Ni 2.7", "Ni 1.1"], "band": [[0.0, 0.0], [0.2, 0.49], [0.4, 2.29], [0.4, 2.98], [0.4, 2.44], [0.3, 2.41], [0.3, 1.9], [0.6, 2.41], [1.3, 3.01], [2.0, 1.84], [2.2, 1.24]], "other_bands'_tops_eV": ["4.29 (unfinished)"], "moved_with_spin": false, "rise_in_the_cell's_pressure_from_start_to_top_GPa": 1.2}}, {"cell": 3, "solution_energy_eV": {"r²SCAN": 3.8, "PBEsol": 3.91, "RPBE": 3.7}, "barrier_eV": {"r²SCAN": 0.92, "PBEsol": 0.87}, "top_over_the_element_eV": {"r²SCAN": 4.72, "PBEsol": 4.77, "RPBE": 4.42}, "end_over_start_eV": {"r²SCAN": 0.2, "PBEsol": 0.13, "RPBE": 0.12}, "log10_of_the_hop's_rate_per_s": {"100 °C": {"r²SCAN": 0.5, "PBEsol": 1.2, "RPBE": 3.1, "spread": 2.6}, "400 °C": {"r²SCAN": 6.3, "PBEsol": 6.7, "RPBE": 7.7, "spread": 1.4}}, "in_r²SCAN": {"start's_distance_from_the_void_Å": 3.0, "at_the_start": {"neighbours": {"Ni": {"count": 7, "shortest_Å": 2.39, "mean_Å": 2.6}, "Ta": {"count": 9, "shortest_Å": 2.77, "mean_Å": 3.29}}, "charge_e": 0.71, "volume_Å³": 6.4, "moment_μB": 0.0, "atoms_near": "Ni 0.36 1.75 -1.59; Ni 1.79 -1.67 0.15; Ni -2.22 -0.69 -0.84; Ni -1.25 -1.73 1.28; Ni 1.37 2.04 0.81; Ni 0.15 -0.36 2.55; Ta 2.56 0.49 -0.93; Ta -2.17 0.94 1.46; Ta -0.07 -2.83 -1.16; Ta -0.39 -0.43 -3.13; Ni 1.67 -1.46 -2.36; Ta -2.23 1.68 -1.87; Ta 2.73 -0.18 1.98"}, "host_atoms_displaced_over_1_Å_at_the_start": {"Ni": 1}, "rise_in_the_cell's_pressure_on_insertion_GPa": 3.11, "estimated_change_at_a_relaxed_volume_eV": {"solution_energy": -0.19, "barrier": -0.06}, "at_the_top": {"neighbours": {"Ni": {"count": 7, "shortest_Å": 2.51, "mean_Å": 2.62}, "Ta": {"count": 7, "shortest_Å": 2.8, "mean_Å": 3.21}}, "charge_e": 0.73, "volume_Å³": 6.8, "moment_μB": 0.0}, "moving_most_across_the_top": "Ni, 2.5 Å from the guest", "at_the_end": {"neighbours": {"Ni": {"count": 8, "shortest_Å": 2.45, "mean_Å": 2.68}, "Ta": {"count": 7, "shortest_Å": 2.7, "mean_Å": 3.18}}, "volume_Å³": 6.5, "moment_μB": 0.0}, "jump_Å": 2.95, "neighbours_left_behind": 8, "other_atoms_that_moved_over_1_Å": ["Ta 2.5", "Ni 2.1", "Ni 1.5", "Ta 1.0"], "band": [[0.0, 0.0], [0.1, 0.16], [0.4, 0.52], [0.8, 0.55], [1.3, 0.41], [1.6, 0.59], [1.9, 0.93], [2.0, 0.98], [2.2, 0.7], [2.6, 0.37], [3.0, 0.22]], "other_bands'_tops_eV": ["1.11", "1.11", "1.76", "1.18 (unfinished)", "1.89 (unfinished)"], "moved_with_spin": false, "rise_in_the_cell's_pressure_from_start_to_top_GPa": 0.43}}], "run_times": ["a search for paths on the learned potential PET-MAD-S 1.6 (101 atoms): 4,119 s on 16 vCPUs (Intel Xeon).", "r²SCAN relaxations and elastic bands in our DFT code, for a guest in a void, 14 runs (101 atoms): 34 to 124 s each on one H100.", "searches for saddles and their ends with a learned potential, and not DFT, 6 runs (101 atoms): 30 to 134 s each on one shared H100.", "searches for lower electronic states, and single points in r²SCAN, PBEsol and RPBE, in our DFT code, 7 runs (100 to 101 atoms): 60 to 194 s each on one H100.", "r²SCAN relaxation of an element's crystal in our DFT code (1 atoms): 8 s on 8 vCPUs (AMD EPYC).", "PBEsol relaxation of an element's crystal in our DFT code (1 atoms): 6 s on 8 vCPUs (AMD EPYC).", "RPBE relaxation of an element's crystal in our DFT code (1 atoms): 7 s on 8 vCPUs (AMD EPYC).", "searches for lower electronic states, and single points in r²SCAN, PBEsol and RPBE, in our DFT code, 2 runs (100 atoms): 58 to 72 s each on one H200."]}